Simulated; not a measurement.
{"formula": "SrPd2AsH", "space_group": "Cmcm", "property": "optical response and colour of a metal", "method": {"name": "r²SCAN", "program": "dft", "known_error": "In our tests on 21 metals, its reflectance near 633 nm missed the measured one by 4 percentage points in the median, but by 19 to 28 in copper, TiN and AuAl₂, and in an earlier test by 38 in VN."}, "notes": ["The spectrum is that of independent particles, without local fields or spin–orbit coupling. The free electrons' damping isn't calculated, but taken as 0.1 eV. The transitions between bands are smeared by 0.1 eV, and their lifetimes, which would smooth peaks and dips, are left out.", "A reflectance is a flat surface's at normal incidence, and the colour is that of its mirror reflection in daylight. They and ε are means over polarisations. The film is free-standing and has that mean ε, and the sunlight is AM1.5G. The sphere is far smaller than the wavelength, and a value for a range is a mean over photon energy.", "The lowest plasmon is taken as the first energy at which ε₁ rises through zero with an ε₂ under 2, or under 5 if that zero is sharp. The strongest peak of energy loss can lie far higher. Over 8 eV ε₁ often grazes zero, so the plasmon can be many eV wide, and another zero could have counted. Its energy hasn't been tested against measurement."], "structure": {"cell": {"a": 4.108, "b": 11.109, "c": 7.303}, "sites": [["Sr", "4c", 0, 0.4488, 0.25], ["Pd", "8f", 0, 0.1631, 0.0538], ["As", "4c", 0, 0.7287, 0.25], ["H", "4a", 0, 0, 0]], "relaxed_in": "r²SCAN", "starting_structure": "a calculated one from the Alexandria database"}, "values": {"unscreened_plasma_energy_of_free_electrons_eV": 3.55, "least_unscreened_plasma_energy_over_polarisations_eV": 2.61, "polarisation_of_plasmon_and_onset": "along a", "lowest_plasmon_eV": 13.82, "interband_onset_eV": null, "reflectance_percent": {"450 nm": 33, "550 nm": 31, "633 nm": 34, "650 nm": 34}, "permittivity_at_633_nm": {"ε1": 2.8, "ε2": 8.6}, "interband_ε2": {"0.5 eV": 25, "0.75 eV": 17, "1 eV": 19, "1.25 eV": 12, "1.5 eV": 8.6, "2 eV": 8.4, "3 eV": 8.3, "5 eV": 5.3}, "colour_CIELAB": {"L*": 64, "a*": 3, "b*": -1, "C*": 3}, "sunlight_absorbed_by_an_opaque_piece_percent": 57, "daylight_through_a_10_nm_film_percent": 48, "width_of_hyperbolic_range_eV": 0.0, "absorption_of_a_small_sphere_in_water_um2_per_um3": {"400 to 700 nm": 18, "700 to 1350 nm": 12}, "mean_interband_ε2_from_800_to_2500_nm": 16}, "ground_state": {"method": "r²SCAN", "program": "dft", "energy_above_hull_meV_per_atom": 0, "magnetic_order": "none"}, "notes_on_the_results": {"notes": ["The free electrons' plasma energy is 3.55 eV (4.0 along a, 2.6 along b and 3.8 along c). The plasmon is given for light polarised along a, where the crystal conducts best. That polarisation's ε₁ first rises through zero at 1.51 eV, but with an ε₂ of 6.7 that is too damped to count as a plasmon. The lowest zero that is sharp, or has little loss, is the plasmon at 13.82 eV.", "Up to 8 eV, the mean ε₂ of the transitions between bands has a local peak of 10 at 3.8 eV. For light polarised along a, the ε₂ of the transitions between bands is already over 1 at 0.3 eV, the lowest energy that is looked at, so no onset is given. A clear window, in which it stays under 1 just above the plasmon, is looked for only where the plasmon lies under 5 eV.", "At 633 nm, by axis, ε is 3.6 + 5.7i along a, 3.7 + 8.0i along b and 1.0 + 12i along c. Depending on the polarisation, it reflects 26% along a, 32% along b and 44% along c, a contrast of 18 points.", "The absorption of a small sphere of it in water has no strong, clear peak between 0.5 and 5 eV, but rises to 65 μm² per μm³ by 5 eV. The sphere's plasmon needs ε₁ near −3.5 and a small ε₂.", "From 3.86 eV to 5.66 eV, ε₁ is negative for one polarisation and positive for another, and that is the widest of several such stretches. But to count as hyperbolic it has to be larger in size than ε₂ in both, and no such range is 0.05 eV wide. Within that stretch it comes nearest at 4.64 eV, where ε is −1.1 + 8.6i along a, 2.2 + 5.5i along b and −1.9 + 5.5i along c."]}, "run_times": {"this_property": ["r²SCAN single point with independent-particle optics (10 atoms, 384 k-points, 143 bands, k·p interpolation between the k-points): 3.7 min on 4 vCPUs (Intel Xeon)."]}}